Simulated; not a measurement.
{"step": "Ru(C2H5)Cp(CO)2* → RuCp(CO)2* + C2H5*", "covered_by": "(Cp)*, 3 in the cell, or 1.8 a nm²", "abbreviations": {"Cp": "cyclopentadienyl, C5H5"}, "face": "Ru(10-15)", "about": "Part of a network of reactions for the thermal atomic layer deposition of Ru on itself. The slab was cut from the crystal at rev-vdW-DF2's lattice (a = 2.711, c = 4.276 Å), and is 7.2 Å thick, with its lowest 50% of atoms held. It has narrow (0001) terraces, between steps of both close-packed sorts. In rev-vdW-DF2's tests of this slab with Cl, CO and an adatom, a finer k-mesh than the energies' moved an energy of adsorption by up to 0.01 eV (0.6%), a wider cell (where the site was the same) by 0.01 eV (0.6%), and more held layers by 0.13 eV (7.0%), where the percentages are of those energies' mean size.", "method": "Plane-wave PAW DFT in our DFT code. rev-vdW-DF2 made the structures and vibrations, from starts that learned potentials proposed, and r²SCAN+rVV10, optB88-vdW and RPBE are single points on those structures. optB88-vdW is close kin to rev-vdW-DF2, so their agreement shows little. RPBE has no dispersion, so it binds large fragments too weakly, to the slab and to each other. A star marks what is adsorbed. Energies are electronic, with no zero-point energy unless they say so. PET-MAD ran with D3 dispersion. The slab is Ru100, with its lowest 50 atoms held, in a cell of 1.69 nm² by 25 Å, with a dipole correction. Its k-mesh is 2×2 shifted for structures and 2×2 shifted for energies, which are extrapolated from a Gaussian smearing of 0.2 eV. Each energy had a search for lower electronic states. rev-vdW-DF2's also tested for a magnet, and the other methods have spin only where it found one. In a bond or a structure the slab's atoms are marked (s) and the layer's (l), and z is from the slab's highest atom under the layer alone. Atoms count as bonded within 1.22 times the sum of their covalent radii plus 0.1 Å, and hollows of different stacking aren't told apart. Wavenumbers are with the slab held still, so by the reduced mass the stretch of a bond to one of its atoms is too low, by up to about half where that atom is much the lighter. The layer is held still too, so the stretch of a heavy atom's bond to one of its light atoms can be several times too low. The layer's copies are spectators, and whatever the equation names is added to them. Every structure has that same count, which stay whole on the slab but are arranged anew, and its energy is taken against the layer alone, as its own search arranged it, which needn't be the lowest way. What is added can squeeze the spectators into the rest of a small cell, which can cost more than on a wide face at this coverage. Only a metal atom that is added, bare or in a complex, may bond to spectators, and not if one of its ligands is their like. Any other bond to one counts as another species, and so as another step. Whether such a layer would form, or last at a process's temperature, isn't tested here. Each reactant and product is at its lowest found, in a cell of its own with the whole layer. But Ru(C2H5)Cp(CO)2* was sought by landing the free molecule, so a lower form may lie behind a barrier. A path may pass through such a form, and the values still count from the given one.", "the_layer_alone_in_rev-vdW-DF2": {"copies_by_their_bonds": {"C to 1 Ru (×4); C to 2 Ru": 2, "C to 1 Ru (×5)": 1}}, "search": "The learned potential PET-MAD began 18 scans and 40 guesses with the bonds half made, tried tops in 112 further arrangements of the spectators, and refined the lowest. Another search began from a low pose of Ru(C2H5)Cp(CO)2* that DFT had relaxed, and DFT also tried pulling that apart. DFT tried only the lowest few paths, and a lower one may exist. Moves between sites, of the spectators too, are taken to be faster than the step.", "known_errors": ["Against 15 barriers of small molecules on Ru, Rh, Ir and NiAl, derived from measurements (three are those of functionals that match molecular beams, one of them RPBE), the mean absolute error was 0.41 eV (46% of the mean size) in rev-vdW-DF2, 0.50 (55%) in r²SCAN+rVV10, 0.35 (39%) in optB88-vdW and 0.16 (18%) in RPBE. On average rev-vdW-DF2 put the 7 from the gas 0.56 eV (77%) too low, the 5 splittings on the surface 0.29 eV (31%) too low and the 3 recombinations 0.28 eV (22%) too high. In rev-vdW-DF2, 29 differences between them of over 0.2 eV (0.87 on average) were 58% off, and 86% had the right sign. So rev-vdW-DF2 missed our pass mark (0.2 eV and 25%, with differences under 50% off and 85% right in sign). RPBE met it. Trends between faces are barely tested. No measured case had a halogen, a precursor or a large ligand, or was on Mo or a silicide.", "In all 26 whole reactions that were checked against tabulated enthalpies (of metal halides, carbonyls and RuO₄), all four methods put the way from the gaseous precursor to the film too far uphill, by a mean 1.6 to 1.9 eV a molecule (47% to 57% of the mean size). Their spread doesn't show this error, and how it's shared among the steps is unknown.", "That check is of clean faces. Among spectators only two values were checked, water's binding among O on Ru and CO's barrier to burning among O on Rh (with 0.44 of a layer, against the measured 0.5), and the mean absolute error was 0.18 eV (20% of the mean size) in rev-vdW-DF2, 0.33 (37%) in r²SCAN+rVV10, 0.18 (21%) in optB88-vdW and 0.27 (30%) in RPBE. These are too few for a pass.", "A lower arrangement may exist. A fragment that is no step's reactant has seldom had such a start.", "Of 161 random states and tops on covered faces, a search twice as long from another seed found one lower by over 0.1 eV for 29 (18%), by 1.12 eV at most, and only a higher one for 25. It found one for 1 of the 2 that had none.", "In 14 random cases with no spin in the narrower cells, VASP's r²SCAN+rVV10 gave the saddles' heights over their two ends within 0.008 eV of this program's on average (1.0% of their mean size), and 0.04 eV at worst."], "outcome": "The top is a saddle that was converged on DFT's forces, with a negative curvature along its mode. DFT relaxations from its two sides gave the structures before and after it. Those could stop at 0.05 eV/Å, so either may be a shelf and no true minimum.", "top_above_the_reactants_eV": {"covered": {"rev-vdW-DF2": 1.04, "r²SCAN+rVV10": 1.05, "optB88-vdW": 1.11, "RPBE": 1.2, "range": "0.16 eV, 15% of their mean size (0.07 eV without RPBE)"}}, "top_above_the_free_molecule_eV": {"covered": {"rev-vdW-DF2": -2.09, "r²SCAN+rVV10": -2.5, "optB88-vdW": -2.09, "RPBE": 0.66, "range": "3.16 eV, 172% of their mean size (0.41 eV without RPBE)", "signs": "differ, but only by RPBE's"}, "clean": {"rev-vdW-DF2": -2.42, "r²SCAN+rVV10": -2.91, "optB88-vdW": -2.31, "RPBE": 0.18}}, "rise_of_the_top_from_the_clean_face_eV": {"rev-vdW-DF2": 0.33, "r²SCAN+rVV10": 0.41, "optB88-vdW": 0.22, "RPBE": 0.47, "range": "0.25 eV, 70% of their mean size (0.19 eV without RPBE)", "signs": "agree"}, "entrance": "PET-MAD pressed the molecule through the layer onto the slab and lifted it off in several ways, and DFT relaxed only the highest point of the lowest one or two, with the height of its centre held and springs that keep its bonds from stretching far, which can raise it. A point whose layer then moved by over 0.8 Å is passed over, so the easiest way in may be lower. It lay 3.8 Å from the slab, and at -0.28 eV against the free molecule in rev-vdW-DF2. So no clear barrier over the gas was seen, but the potential may hide one further in.", "rates": {"about": "By transition-state theory, at kT/h over the highest in free energy of the top and the two sides, with no tunnelling, diffusion or count of equivalent paths. Where two fragments meet, a constant is per site, and is to be multiplied by both coverages. The adsorbate's atoms vibrate harmonically on a rigid slab, with imaginary modes and those under 50 cm⁻¹ raised to that, which understates the entropy of what is loosely bound. They leave out the layer's own vibrations and the entropy of its arrangements. The products apart have no energy here, so no rise to them is counted.", "°C": [200, 300, 400], "forward": {"rev-vdW-DF2_zero_point_change_to_the_top_eV": -0.11, "rev-vdW-DF2_prefactor_over_the_top_at_300_°C_per_s": "3.6e+12", "log10_rate_constant_per_s": {"rev-vdW-DF2": [2.6, 4.4, 5.6], "r²SCAN+rVV10": [2.5, 4.3, 5.6], "optB88-vdW": [1.9, 3.8, 5.2], "RPBE": [0.9, 3.0, 4.4], "range": [1.7, 1.4, 1.2], "range_without_RPBE": [0.7, 0.6, 0.4]}}, "from_the_gas": {"about": "Of an ideal gas that is trapped at every collision, and then either leaves or takes this step, on 15 sites a nm². It assumes a free way to where the path begins, which may be a ready hole in the layer, so the real chance may be orders of magnitude lower.", "collisions_per_site_and_s_at_10_Pa": [5100.0, 4600.0, 4300.0], "log10_chance_per_collision_if_the_way_in_is_free": {"rev-vdW-DF2": [0.0, 0.0, 0.0], "r²SCAN+rVV10": [0.0, 0.0, 0.0], "optB88-vdW": [0.0, 0.0, 0.0], "RPBE": [-12.6, -11.5, -10.6], "range": [12.6, 11.5, 10.6], "range_without_RPBE": [0.0, 0.0, 0.0]}}}, "in_rev-vdW-DF2": {"apart": {"Ru(C2H5)Cp(CO)2*": "Ru to 2 Ru; C to 1 Ru (×2); O to 1 Ru"}, "along_the_path": {"before": {"eV_against_the_top_on_the_structures_mesh": -0.25, "parting_Ru1–C2_Å": 2.2, "bonded": "Ru to 2 Ru; H to 1 Ru; C to 1 Ru (×2); O to 1 Ru"}, "top": {"eV_against_the_top_on_the_structures_mesh": 0.0, "parting_Ru1–C2_Å": 2.85, "bonded": "Ru to 2 Ru; C to 1 Ru (×3); H to 1 Ru; O to 1 Ru"}, "after": {"eV_against_the_top_on_the_structures_mesh": -0.57, "parting_Ru1–C2_Å": 3.77, "bonded": "Ru to 2 Ru; C to 1 Ru (×3); O to 1 Ru"}}, "at_the_top": {"bonds_to_the_slab_Å": {"Ru1–Ru(s)": [2.65, 2.71], "C2–Ru(s)": [2.14], "H3–Ru(s)": [1.9], "C19–Ru(s)": [1.98], "C21–Ru(s)": [1.91], "O22–Ru(s)": [2.24]}, "own_bonds_Å": {"C2–H3": 1.18, "C2–C5": 1.52, "Ru1–C9": 2.27, "Ru1–C11": 2.28, "C9–C11": 1.43, "Ru1–C13": 2.24, "C11–C13": 1.43, "Ru1–C15": 2.19, "C13–C15": 1.44, "Ru1–C17": 2.23, "C9–C17": 1.43, "C15–C17": 1.44, "Ru1–C19": 2.05, "C19–O20": 1.2, "Ru1–C21": 2.09, "C21–O22": 1.23}, "bader_charge_e": -0.85, "bader_charges_e": {"Ru1": 0.59, "C2": -0.26, "C5": 0.02, "C9": -0.1, "C11": -0.1, "C13": -0.08, "C15": -0.09, "C17": -0.09, "C19": 0.63, "O20": -1.15, "C21": 0.57, "O22": -1.15}, "work_function_eV": {"the_layer_alone": 3.99, "with_it": 3.73}, "wavenumbers_cm-1": "163i 42 58 59 91 108 113 123 141 176 185 189 220 222 297 299 322 337 347 365 391 413 422 448 494 545 562 567 784 804 808 809 830 841 883 898 925 987 988 991 1037 1042 1102 1103 1150 1241 1315 1331 1332 1341 1399 1406 1410 1419 1499 1662 2115 2868 2919 2986 3005 3133 3135 3146 3148 3155", "to_the_nearest_spectators_Å": ["H8–H(l) 2.09", "O22–H(l) 2.28", "O22–C(l) 2.89"]}}, "notes": ["Ru(C2H5)Cp(CO)2* is bound differently on the clean face (Ru to 4 Ru; C to 1 Ru (×4); O to 1 Ru (×2); C to 3 Ru), so the two faces' values are of unlike states."], "run_times": ["a search for a fragment's layers with the learned potential PET-MAD (200 atoms): 5,025 s on 16 vCPUs (AMD EPYC).", "anneals by molecular dynamics, and relaxations with a learned potential, and not DFT (130 atoms): 131 s on one shared H100.", "relaxations with a learned potential, and not DFT (130 atoms): 1 s on one shared H100.", "rev-vdW-DF2 relaxation of a slab in our DFT code, 4 runs (130 atoms): 871 to 1,435 s each on 16 vCPUs (AMD EPYC).", "rev-vdW-DF2 single point on a slab in our DFT code, with a search for lower electronic states, 3 runs (130 to 152 atoms): 138 to 2,075 s each on 16 vCPUs (AMD EPYC, Intel Xeon).", "a search for a fragment's poses with the learned potential PET-MAD (122 atoms): 2,779 s on 16 vCPUs (AMD EPYC).", "a search for a step's saddles with the learned potential PET-MAD, 3 runs (122 to 152 atoms): 2,915 to 5,586 s each on 16 vCPUs (AMD EPYC, Intel Xeon).", "a search for a fragment's poses among spectators with the learned potential PET-MAD (152 atoms): 1,951 s on 16 vCPUs (Intel Xeon).", "rev-vdW-DF2 search for a saddle and its ends in our DFT code, with the learned potential PET-MAD choosing the steps, 3 runs (152 atoms): 1,919 to 16,166 s each on 16 vCPUs (AMD EPYC, Intel Xeon).", "r²SCAN+rVV10 single point on a slab in our DFT code, with a search for lower electronic states, 2 runs (130 to 152 atoms): 363 to 894 s each on 16 vCPUs (AMD EPYC, Intel Xeon).", "optB88-vdW single point on a slab in our DFT code, with a search for lower electronic states, 2 runs (130 to 152 atoms): 110 to 305 s each on 16 vCPUs (AMD EPYC, Intel Xeon).", "RPBE single point on a slab in our DFT code, with a search for lower electronic states, 2 runs (130 to 152 atoms): 96 to 99 s each on 16 vCPUs (AMD EPYC, Intel Xeon).", "rev-vdW-DF2 force constants of an adsorbate by finite differences in our DFT code, 4 runs (152 atoms): 1,339 to 1,869 s each on 16 vCPUs (AMD EPYC, Intel Xeon)."]}